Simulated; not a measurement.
{"reaction": "[RuO(H₂O)₅]²⁺ + H₂O₂ ⇌ [Ru(HO₂)(OH)(H₂O)₄]²⁺ + H₂O", "what": "Exchange of hydroxide, oxide or water for H₂O₂, to give Ru(IV) with 1 × peroxide, at a net charge of +2", "ligand": {"name": "peroxide", "as_a_neutral_molecule": "H₂O₂", "SMILES_without_its_movable_protons,_and_with_its_donors_numbered": "[O-:1][O-:2]"}, "about": "An equilibrium in water at 25 °C and infinite dilution, of the sort that decides what wet etches, cleans and polishes dissolve and keep in solution. A complex here has one central atom, and is given in its lowest form found, with whatever number of bound waters that has. Ions and ligands are crossed to fill series, so many of these species would really precipitate, polymerise or react further, or form too slowly to be seen, and none of that is considered.", "series": ["Exchange of hydroxide, oxide or water for H₂O₂, to give M(IV) with 1 × peroxide, at a net charge of +2", "Exchange of hydroxide, oxide or water for L, with a charge of 0, to give Ru(IV) with 1 × L, at a net charge of +2", "Exchange of hydroxide, oxide or water for H₂O₂, to give Ru(IV) with n × peroxide, at a net charge of +2", "Exchange of hydroxide, oxide or water for H₂O₂, to give Ru(IV) with 1 × peroxide, at a net charge of q"], "method": {"solvent": "There are two models of the water, both inside a continuum. The fuller one gives each solute 12 explicit outer waters, beyond any that are bound to its centre. The other has no outer waters. The continuum has no hydrogen bonds, and hydrates small or highly charged ions too weakly, so without outer waters a reaction that neutralises charge is often too favourable by many powers of ten.", "structures": "The learned potential OrbMol-v2, with a cheap continuum and corrections from DFT, searched the number of bound waters, the donors, the protons' places, the shape and the conformation. The lowest forms were then relaxed in B3LYP-D4 by PySCF, in C-PCM water with SMD's radii, with def2-SVP on H to F, def2-TZVP on heavier atoms (less the main groups' f functions), and diffuse functions on N, chalcogens and halogens. They were ranked by their free energy in ωB97M-V, the main method, less 8 kJ/mol for each bound water, which is our estimate of its gain from outer waters. The lowest was given outer waters, as were any close second and any likely form with one or two more bound waters, which may last only among outer ones. The lowest of those was then taken, by that method and the potential's vibrations, or by DFT's own where those were in doubt. It's used in every method. The model with no outer waters uses the form from which that cluster was begun, which needn't be its own lowest. Except under its clusters, a species is described below as it is with no outer waters.", "outer_waters": "The learned potential searched about 250 arrangements of the outer waters on that form, and B3LYP-D4 relaxed the whole of the likeliest cluster in which the solute keeps its protons and ligands. Its vibrations are from one-sided differences of DFT's forces, less the potential's estimate of their anharmonic error. A solute X has the chemical potential of X(H₂O)₁₂, less that of (H₂O)₁₂ at a twelfth of the liquid's concentration. One minimum so stands for the liquid's many arrangements. Bound waters may come off as it relaxes, which leaves more than 12 outer ones, and those further ones are subtracted at water's own chemical potential. The solute's conformation isn't searched again among the waters, so it may keep an inner hydrogen bond that they would really open. A free ligand, or an ion with only water's ligands, usually has the mean of two or three independent searches. Any CCSD(T) value with outer waters is ωB97M-V's, plus what CCSD(T) changes in the reaction without them, in which each proton is for this counted as H₃O⁺ less H₂O. There is none if a species has another form among the waters.", "free_energies": "All methods share the terms for nuclear motion: a rigid rotor with B3LYP-D4's unscaled harmonic vibrations, from differences of its forces, with Grimme's free-rotor entropy for modes under about 100 cm⁻¹. Small imaginary wavenumbers, which waters' nearly free turns often give, count as real. The terms include the spin's multiplicity and the symmetry number, which for a complex and its clusters is that of its donors on the nearest ideal polyhedron, halved if it's chiral and its ligand isn't. A linear complex has the whole molecule's, if that is larger. Other forms, conformers and orbital degeneracy aren't counted. Solutes are at 1 mol/L, and water is the pure liquid.", "energies": "Final energies are single points by PySCF, in the def2-TZVPD basis with density fitting, in SMD's continuum of water at 25 °C, with SMD18's radii for Br and I and at least 2 Å for each metal. Elements past Kr have def2's scalar-relativistic core potentials, and there is no other relativity, no spin–orbit coupling and no counterpoise correction. The second continuum is C-PCM, with 1.2 times the van der Waals radii (1.32 Å for H, and at least 2.4 Å for metals) and no surface tensions. The values in a vacuum are on the same structures. There most ions with two or more negative charges don't bind their last electrons, which only the basis holds in. Open shells are unrestricted. Several fillings of the centre's open shell were tried where its levels lie close. ", "water": "With outer waters, a water molecule's chemical potential is the step from (H₂O)₁₂ to (H₂O)₁₃, by the means of about 16 searches of each. Without them, it's that of one molecule in the continuum, at 55.34 mol/L.", "properties": "Charges, spins and Wiberg's bond orders are of ωB97M-V's orbitals in SMD, in intrinsic atomic orbitals that are built on the free atoms' Hartree–Fock orbitals. The frontier levels are that calculation's too, where the lowest empty one is often a diffuse state, and the dipole is about the centre of mass.", "tests": "Of 464 species that were searched again with twice the starts, 13 came out over 14 kJ/mol lower with outer waters, which is 2.5 powers of ten in a constant, and 13 as much higher. The largest fall was 25 kJ/mol. Of 925 searches of outer waters on ions that had several, 1 ended over 25 kJ/mol above their middle one, or the lower of two. Such a stray is left out, but wouldn't be noticed in a complex with a ligand, which nearly always has only one. In 189 reactions with no outer waters, ωB97M-V/def2-QZVPPD was 2.9 kJ/mol from the main method on average (4.2% of their free energies' mean size). In 189 reactions with no outer waters, ωB97M-V by Psi4 was 0.9 kJ/mol from the main method on average (1.3% of their free energies' mean size).", "runs": "The runs below include those on rival forms, whose warnings needn't apply to the forms that are used."}, "results": [{"model": "with 12 outer waters", "equation": "[RuO(H₂O)₅]²⁺ + H₂O₂ ⇌ [Ru(HO₂)(OH)(H₂O)₄]²⁺ + H₂O", "known_error": "We found too few measured constants of this sort to check it. As a rough guide, this is the check of our binding constants. Against 553 binding constants that were measured, or follow from measured constants, ωB97M-V's values with 12 outer waters were 2.5 powers of ten off on average (50% of their mean size), with a mean error of +1.8.", "scatter": "Independent searches of one solute's outer waters scatter by about 6 kJ/mol, which here is a standard deviation of about 1.3 in the value.", "log₁₀ K of exchange": {"ωB97M-V": 3.3, "PBE0-D3(BJ)": 6.4, "r²SCAN-D4": 9.2}, "agreement": "The 3 methods agree in sign, and span 5.9, or 179% of ωB97M-V's value. They share the structures and the model of the water, whose errors aren't in that spread."}, {"model": "with no outer waters", "equation": "[RuO(H₂O)₅]²⁺ + H₂O₂ ⇌ [Ru(HO₂)(OH)(H₂O)₄]²⁺ + H₂O", "known_error": "We found too few measured constants of this sort to check it. As a rough guide, this is the check of our binding constants. Against 553 binding constants that were measured, or follow from measured constants, ωB97M-V's values with no outer waters were 9.3 powers of ten off on average (185% of their mean size), with a mean error of +9.3.", "log₁₀ K of exchange": {"ωB97M-V": 1.5, "PBE0-D3(BJ)": 4.0, "r²SCAN-D4": 7.6, "LC-ωPBE-D3(BJ)": 1.9}, "agreement": "The 4 methods agree in sign, and span 6.1, or 407% of ωB97M-V's value. They share the structures and the model of the water, whose errors aren't in that spread.", "in_another_continuum": {"ωB97M-V in C-PCM": 2.3}}], "free_energy's_parts_kJ_per_mol": {"ωB97M-V energy in a vacuum": -109.0, "ωB97M-V SMD solvation": 90.8, "B3LYP-D4 nuclear motion, with spin and symmetry": 9.7, "total with no outer waters": -8.5, "ωB97M-V change to the model with outer waters": -10.2, "total with 12 outer waters": -18.7}, "species": [{"species": "[RuO(H₂O)₅]²⁺", "spin": "triplet", "spins_tried": ["triplet", "singlet"], "ωB97M-V_⟨S²⟩": 2.01, "coordination_number": 6, "shape": "octahedral", "opposite_each_other": ["H₂O and H₂O", "H₂O and H₂O", "H₂O and O"], "bonds_to_the_centre": [{"donor": "O", "B3LYP-D4_lengths_Å": [1.739], "ωB97M-V_bond_orders": [1.69]}, {"donor": "H₂O", "B3LYP-D4_lengths_Å": [2.076, 2.076, 2.078, 2.091, 2.196], "ωB97M-V_bond_orders": [0.34, 0.34, 0.34, 0.34, 0.2]}], "ωB97M-V_charges_e": {"Ru": 1.47, "O": -0.54, "H₂O, on average": 0.21}, "ωB97M-V_spin_on_the_centre": 1.12, "most_positive_proton": {"on": "O", "ωB97M-V_charge_e": 0.452, "B3LYP-D4_bond_length_Å": 0.975}, "ωB97M-V_levels_eV": {"highest filled": -9.931, "lowest empty": -0.83}, "ωB97M-V_dipole_D": 15.34, "ωB97M-V_SMD_solvation_energy_kJ_per_mol": -1058.1, "B3LYP-D4_zero_point_energy_kJ_per_mol": 345.3, "symmetry_number": 4, "searched": {"relaxations by the learned potential": 660, "constitutions ranked by DFT": 24, "forms that DFT began to relax": 22}, "other_forms": [{"form": "[Ru(OH)₂(H₂O)₄]²⁺", "spin": "singlet", "shape": "octahedral", "donors": {"H₂O": 4, "OH": 2}, "free_energy_above_it_with_no_outer_waters_kJ_per_mol": {"ωB97M-V": 20.2, "PBE0-D3(BJ)": 24.0, "r²SCAN-D4": 16.7, "LC-ωPBE-D3(BJ)": 29.3}}], "its_clusters_with_outer_waters": [{"hydrogen_bonds_given_to_the_outer_waters": 10, "hydrogen_bonds_taken_from_them": 1, "ωB97M-V_charge_on_them_e": 0.78, "B3LYP-D4_bonds_to_the_centre_Å": {"O": [1.746], "H₂O": [2.077, 2.08, 2.082, 2.084, 2.206]}, "ωB97M-V_chemical_potential_less_that_with_no_outer_waters_kJ_per_mol": -70.3}, {"hydrogen_bonds_given_to_the_outer_waters": 10, "hydrogen_bonds_taken_from_them": 2, "ωB97M-V_charge_on_them_e": 0.77, "B3LYP-D4_bonds_to_the_centre_Å": {"O": [1.747], "H₂O": [2.081, 2.082, 2.084, 2.084, 2.198]}, "ωB97M-V_chemical_potential_less_that_with_no_outer_waters_kJ_per_mol": -72.7}, {"hydrogen_bonds_given_to_the_outer_waters": 10, "hydrogen_bonds_taken_from_them": 1, "ωB97M-V_charge_on_them_e": 0.75, "B3LYP-D4_bonds_to_the_centre_Å": {"O": [1.746], "H₂O": [2.072, 2.078, 2.081, 2.096, 2.2]}, "ωB97M-V_chemical_potential_less_that_with_no_outer_waters_kJ_per_mol": -65.3}]}, {"species": "H₂O₂", "spin": "singlet", "the_ligands'_movable_protons_are_on": {"O": 2}, "most_positive_proton": {"on": "O", "ωB97M-V_charge_e": 0.427, "B3LYP-D4_bond_length_Å": 0.975}, "ωB97M-V_most_negative_donor's_charge_e": -0.43, "ωB97M-V_levels_eV": {"highest filled": -11.226, "lowest empty": 1.436}, "ωB97M-V_dipole_D": 2.77, "ωB97M-V_SMD_solvation_energy_kJ_per_mol": -37.8, "B3LYP-D4_zero_point_energy_kJ_per_mol": 68.7, "symmetry_number": 2, "searched": {"relaxations by the learned potential": 88, "constitutions ranked by DFT": 1, "forms that DFT began to relax": 1}, "its_clusters_with_outer_waters": [{"hydrogen_bonds_given_to_the_outer_waters": 2, "hydrogen_bonds_taken_from_them": 3, "ωB97M-V_charge_on_them_e": 0.06, "ωB97M-V_chemical_potential_less_that_with_no_outer_waters_kJ_per_mol": 17.4}, {"hydrogen_bonds_given_to_the_outer_waters": 2, "hydrogen_bonds_taken_from_them": 3, "ωB97M-V_charge_on_them_e": 0.05, "ωB97M-V_chemical_potential_less_that_with_no_outer_waters_kJ_per_mol": 14.0}, {"hydrogen_bonds_given_to_the_outer_waters": 2, "hydrogen_bonds_taken_from_them": 3, "ωB97M-V_charge_on_them_e": 0.04, "ωB97M-V_chemical_potential_less_that_with_no_outer_waters_kJ_per_mol": 11.1}]}, {"species": "[Ru(HO₂)(OH)(H₂O)₄]²⁺", "spin": "triplet", "spins_tried": ["triplet", "singlet"], "ωB97M-V_⟨S²⟩": 2.009, "coordination_number": 6, "shape": "octahedral", "opposite_each_other": ["H₂O and H₂O", "H₂O and O of HO₂", "H₂O and OH"], "bonds_to_the_centre": [{"donor": "O of HO₂", "B3LYP-D4_lengths_Å": [1.889], "ωB97M-V_bond_orders": [0.89]}, {"donor": "OH", "B3LYP-D4_lengths_Å": [1.869], "ωB97M-V_bond_orders": [0.93]}, {"donor": "H₂O", "B3LYP-D4_lengths_Å": [2.051, 2.059, 2.1, 2.118], "ωB97M-V_bond_orders": [0.38, 0.37, 0.29, 0.28]}], "ωB97M-V_charges_e": {"Ru": 1.58, "HO₂": -0.19, "OH": -0.31, "H₂O, on average": 0.23}, "ωB97M-V_spin_on_the_centre": 1.34, "the_ligands'_movable_protons_are_on": {"O": 1}, "most_positive_proton": {"on": "O", "ωB97M-V_charge_e": 0.459, "B3LYP-D4_bond_length_Å": 0.975}, "ωB97M-V_levels_eV": {"highest filled": -10.333, "lowest empty": -2.096}, "ωB97M-V_dipole_D": 7.85, "ωB97M-V_SMD_solvation_energy_kJ_per_mol": -974.3, "B3LYP-D4_zero_point_energy_kJ_per_mol": 352.8, "symmetry_number": 1, "searched": {"relaxations by the learned potential": 264, "constitutions ranked by DFT": 32, "forms that DFT began to relax": 12}, "other_forms": [{"form": "[Ru(HO₂)(OH)(H₂O)₄]²⁺", "spin": "singlet", "shape": "octahedral", "donors": {"O of HO₂": 1, "OH": 1, "H₂O": 4}, "the_ligands'_movable_protons_are_on": {"O": 1}, "free_energy_above_it_with_no_outer_waters_kJ_per_mol": {"ωB97M-V": 3.7, "PBE0-D3(BJ)": 11.1, "r²SCAN-D4": 7.0, "LC-ωPBE-D3(BJ)": 15.6}}], "B3LYP-D4_harmonic_wavenumbers_cm⁻¹": "69 124 144 153 164 170 187 190 209 218 220 241 252 259 308 354 377 395 411 441 454 508 527 586 622 626 666 749 781 831 874 893 984 1401 1575 1586 1599 1624 3654 3673 3691 3695 3707 3708 3746 3766 3782 3784", "B3LYP-D4_atoms_Å": "Ru 0.000 0.000 0.000; O 0.423 -0.892 2.598; O -0.603 -0.568 1.697; O 0.657 -1.699 -0.421; O -0.754 1.936 0.413; O 1.797 0.638 0.754; O -1.886 -0.408 -0.719; O 0.549 0.780 -1.870; H -0.044 -0.903 3.457; H 1.076 -1.725 -1.302; H -0.355 2.662 -0.098; H -0.749 2.211 1.347; H 2.573 0.514 0.176; H 2.007 0.235 1.619; H -2.350 -1.150 -0.289; H -1.955 -0.552 -1.680; H -0.028 0.565 -2.625; H 1.464 0.620 -2.163", "forms_compared_with_outer_waters": {"about": "Each is from its own search, and as DFT left it. Their free energies are by ωB97M-V and the learned potential's vibrations, and are unsure by about 10 kJ/mol. ", "forms": [{"form": "[Ru(HO₂)(OH)(H₂O)₄]²⁺", "spin": "triplet", "shape": "octahedral", "donors": {"O of HO₂": 1, "OH": 1, "H₂O": 4}, "the_ligands'_movable_protons_are_on": {"O": 1}, "free_energy_kJ_per_mol": 0}, {"form": "[Ru(HO₂)(OH)(H₂O)₄]²⁺", "spin": "singlet", "shape": "octahedral", "donors": {"O of HO₂": 1, "OH": 1, "H₂O": 4}, "the_ligands'_movable_protons_are_on": {"O": 1}, "free_energy_kJ_per_mol": 22}]}, "its_clusters_with_outer_waters": [{"hydrogen_bonds_given_to_the_outer_waters": 9, "hydrogen_bonds_taken_from_them": 1, "ωB97M-V_charge_on_them_e": 0.79, "B3LYP-D4_bonds_to_the_centre_Å": {"O of HO₂": [1.891], "OH": [1.885], "H₂O": [2.04, 2.05, 2.082, 2.12]}, "ωB97M-V_chemical_potential_less_that_with_no_outer_waters_kJ_per_mol": -74.6}], "the_first_cluster's_B3LYP-D4_atoms_Å": "Ru 0.000 0.000 0.000; O -0.254 -0.578 2.779; O -0.958 -0.533 1.541; O 0.169 -1.779 -0.599; O -0.065 1.997 0.586; O 1.873 -0.067 0.832; O -1.838 0.190 -0.866; O 0.877 0.670 -1.810; H -0.291 0.376 3.070; H 0.690 -1.828 -1.421; H -0.652 2.638 0.076; H -0.279 2.087 1.575; H 2.535 0.442 0.293; H 2.034 0.174 1.802; H -2.617 0.433 -0.254; H -1.830 0.818 -1.637; H 0.270 1.262 -2.323; H 1.752 1.116 -1.681; O -1.263 2.011 -2.737; H -1.633 2.199 -3.612; H -1.420 2.805 -2.170; O -3.851 0.826 0.615; H -3.753 0.572 1.570; H -4.679 0.396 0.285; O -3.703 3.507 0.869; H -4.530 3.970 0.663; H -3.880 2.541 0.715; O 2.018 3.254 3.439; H 2.442 3.898 4.027; H 2.208 3.542 2.515; O -6.121 -0.369 -0.332; H -5.957 -0.876 -1.143; H -6.814 0.264 -0.577; O -3.538 0.399 3.284; H -2.704 -0.076 3.425; H -3.332 1.337 3.497; O 2.274 3.558 0.709; H 2.116 4.431 0.316; H 1.430 3.064 0.597; O -2.919 3.107 3.479; H -3.241 3.753 4.125; H -3.248 3.401 2.594; O 2.568 0.572 3.270; H 2.453 1.544 3.407; H 3.523 0.416 3.334; O -1.534 3.759 -0.691; H -2.379 3.787 -0.166; H -1.152 4.649 -0.648; O 3.233 1.531 -0.842; H 4.141 1.498 -1.179; H 3.122 2.389 -0.368; O -0.434 2.088 3.141; H 0.333 2.626 3.442; H -1.272 2.553 3.382"}], "run_times": ["a search by a learned potential (OrbMol-v2, with a cheap continuum), with single points by B3LYP-D4 in C-PCM water in PySCF, 5 runs (3 to 20 atoms): 18 to 328 s each on 8 vCPUs (AMD EPYC, Intel Xeon).", "relaxation of the likeliest forms by B3LYP-D4 in C-PCM water, in PySCF, 6 runs (17 to 18 atoms): 633 to 2,675 s each on 8 vCPUs (AMD EPYC).", "a search by a learned potential (OrbMol-v2, with a cheap continuum), with single points and forces by B3LYP-D4 in C-PCM water in PySCF, 4 runs (17 to 21 atoms): 139 to 573 s each on 8 vCPUs (AMD EPYC, Intel Xeon).", "relaxation of the likeliest forms by B3LYP-D4 in C-PCM water, in PySCF, 2 runs (3 to 4 atoms): 17 to 22 s each on 4 vCPUs (AMD EPYC).", "vibrations by B3LYP-D4 in C-PCM water, in PySCF, 2 runs (3 to 4 atoms): 5 to 9 s each on 4 vCPUs (AMD EPYC).", "def2-TZVPD single points in PySCF, in four functionals in SMD water, and in ωB97M-V also in C-PCM and a vacuum, 18 runs (3 to 18 atoms): 11 to 1,295 s each on 4 vCPUs (AMD EPYC, Intel Xeon).", "vibrations by B3LYP-D4 in C-PCM water, in PySCF, 4 runs (17 to 18 atoms): 208 to 368 s each on 16 vCPUs (AMD EPYC, Intel Xeon).", "a search of outer waters by a learned potential (OrbMol-v2, with a cheap continuum), 8 runs (40 to 54 atoms): 629 to 1,242 s each on 32 vCPUs (AMD EPYC).", "relaxation with outer waters by B3LYP-D4 in C-PCM water, in PySCF, 8 runs (40 to 54 atoms): 251 to 1,112 s each on 16 vCPUs (AMD EPYC).", "vibrations with outer waters by B3LYP-D4 in C-PCM water, in PySCF, 15 runs (40 to 54 atoms): 796 to 3,653 s each on 32 vCPUs (AMD EPYC, Intel Xeon).", "def2-TZVPD single points in PySCF, in three functionals in SMD water, 5 runs (53 to 54 atoms): 1,549 to 2,001 s each on 16 vCPUs (AMD EPYC).", "def2-TZVPD single points in PySCF, in three functionals in SMD water, 3 runs (40 atoms): 822 to 1,223 s each on 8 vCPUs (AMD EPYC)."]}